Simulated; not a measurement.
{"formula": "Ba2YO4", "space_group": "I4/mmm", "property": "relaxed structure and formation energy", "method": {"name": "r²SCAN", "program": "dft", "known_error": "On oxides and halides in our tests, it missed measured formation enthalpies by 0.07 eV per atom and volumes by 1% on average. Its competing phases and elements may have used any of our builds. Put on one zero, their energies agreed within 0.13 meV per atom in nine of ten, but about one magnetic run in fifty ended in another state."}, "notes": ["A learned potential took the relaxation's first steps, and DFT finished it. No distortion of lower symmetry was looked for, except any that an order of spins or orbitals brings, so the crystal may be unstable against one.", "The hull is built from a list of measured and predicted phases of these elements, in the same method. Most of those were relaxed by a learned potential and then loosely by DFT, which in a few left the potential's cell as it was.", "In our tests the cohesive energies of 22 transition metals missed by 0.4 eV per atom on average, and a compound carries its elements' errors in proportion.", "The states at the Fermi level are averaged over about 0.1 eV.", "A label such as O1 counts that element's sites, in the structure's order.", "The formation energy is relative to bcc Ba, hcp Y (ferromagnetic in r²SCAN, unlike the real metal; the moments lower that metal by about 40 meV per Y atom) and O₂ molecules.", "Our list of phases has no other structure of this formula, so none was compared.", "r²SCAN can give a metal moments that are too large, or that the real one lacks, and can choose the wrong order."], "caution": "Some of these results are doubtful; see the notes after them.", "structure": {"cell": {"a": 4.39, "c": 13.344}, "sites": [["Ba", "4e", 0, 0, 0.3578], ["Y", "2a", 0, 0, 0], ["O", "4c", 0, 0.5, 0], ["O", "4e", 0, 0, 0.1688]], "relaxed_in": "r²SCAN", "before_relaxation": {"source": "a calculated one from the Alexandria database", "space_group": "I4/mmm", "cell": {"a": 4.435, "c": 13.6}, "sites": [["Ba", "4e", 0, 0, 0.357], ["Y", "2a", 0, 0, 0], ["O", "4c", 0, 0.5, 0], ["O", "4e", 0, 0, 0.1679]]}}, "values": {"formation_energy_eV_per_atom": -2.911, "energy_above_hull_meV_per_atom": 117, "cohesive_energy_eV_per_atom": 5.71, "band_gap_eV": 0.0, "states_at_fermi_level_per_eV_per_atom": 0.56, "unenhanced_sommerfeld_coefficient_mJ_per_K2_per_mol_of_atoms": 1.31, "density_g_per_cm3": 5.52, "volume_Å3_per_atom": 18.37, "magnetic_order": "ferromagnetic", "kind_of_order_is_decided_in_this_method": true, "net_moment_μB_per_formula_unit": 1.0, "dimensions_of_bonding": 3, "is_polar": false, "nearest_neighbours_Å": {"Y–O": 2.2, "Ba–O": 2.52}, "neighbours": {"Ba": "9 O (1 at 2.52, 4 at 2.90 and 4 at 3.12 Å)", "Y": "6 O (4 at 2.20 and 2 at 2.25 Å) [YO₆ octahedron]", "O1": "2 Y at 2.20 Å (180° apart) and 4 Ba at 2.90 Å", "O2": "1 Y at 2.25 Å and 5 Ba (1 at 2.52 and 4 at 3.12 Å)"}, "shortest_distances_of_other_pairs_Å": {"Ba–Y": 3.64, "Ba–Ba": 3.79}, "lowest_mixture_of_other_formulas": [{"formula": "BaY2O4", "space_group": "Pnma", "share_of_atoms": 0.5, "formation_energy_eV_per_atom": -3.585, "structure_is_from": "the Materials Project"}, {"formula": "BaO", "space_group": "Fm-3m", "share_of_atoms": 0.286, "formation_energy_eV_per_atom": -2.759, "structure_is_from": "the Materials Project"}, {"formula": "BaO2", "space_group": "I4/mmm", "share_of_atoms": 0.214, "formation_energy_eV_per_atom": -2.087, "structure_is_from": "the Materials Project"}], "energy_above_that_mixture_meV_per_atom": 117}, "notes_on_the_results": {"notes": ["Through its 9 O, Ba shares faces with 5 Ba and 4 Y, edges with 4 Ba, and corners with 8 Ba and 1 Y. Through its 6 O, Y shares faces with 8 Ba, and corners with 2 Ba and 4 Y (Y–O–Y 180°).", "The crystal's carriers and moments are those of holes in its anions' p bands. A functional without exact exchange spreads such holes too far, and so can a hybrid on the same symmetric structure. A real crystal would probably trap them, on single anions or in bonds between two, and not be a magnetic metal."]}, "run_times": {"relaxation_and_ground_state": ["The learned potential PET-MAD, first guess at the structure, which DFT may not use (7 atoms): 10 s on 4 vCPUs (AMD EPYC).", "r²SCAN single point, 9 runs: from 7 s (7 atoms, 243 k-points, light settings) to 38 s (14 atoms, 128 k-points, spin-polarised, light settings) on 4 vCPUs (AMD EPYC), summing to 2.7 min.", "r²SCAN single point, 3 runs (14 atoms, spin-polarised): from 13 s (144 k-points, light settings) to 24 s (400 k-points) on 16 vCPUs (AMD EPYC), summing to 55 s.", "r²SCAN relaxation, 2 runs (spin-polarised): 12 s (7 atoms, 288 k-points, 6 steps) and 21 s (14 atoms, 400 k-points, 5 steps) on 16 vCPUs (AMD EPYC).", "r²SCAN single point, 3 runs (spin-polarised, light settings): from 29 s (14 atoms, 128 k-points) to 93 s (7 atoms, 243 k-points) on 4 vCPUs (AMD EPYC), summing to 3.4 min.", "r²SCAN single point, 2 runs (spin-polarised, light settings): 13 s (14 atoms, 144 k-points) and 52 s (28 atoms, 128 k-points) on 16 vCPUs (AMD EPYC).", "r²SCAN single point with band energies (7 atoms, 800 k-points, bands at 172 k-points, spin-polarised): 17 s on 16 vCPUs (AMD EPYC).", "r²SCAN single point with band energies (7 atoms, 800 k-points, bands at 3 k-points, spin-polarised): 25 s on 4 vCPUs (AMD EPYC).", "Together these used 72 vCPU-minutes."]}}